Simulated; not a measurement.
{"formula": "Sr2InRuO6", "space_group": "P2_1/c", "property": "effective masses", "method": {"name": "r²SCAN without spin–orbit coupling or phonons, as the bare bands' conductivity masses, averaged over each edge's carriers at 300 K", "program": "The DFT code and BoltzTraP2 26.3.1", "known_error": "We have no test on magnets or on bands as narrow as its electrons', whose masses depend strongly on the functional, and whose real carriers often hop as small polarons."}, "notes": ["A carrier's mass is the harmonic mean over directions.", "The distance to the next band is the least at one k-point, among the states within 0.1 eV of the edge.", "The masses are averaged over magnetic domains.", "Spin–orbit coupling on its heavy atoms can change the masses markedly.", "The moments are held in their order, which a real crystal may have lost at 300 K. Another order, even of nearly the same energy, can halve or double a heavy mass.", "The remaining notes are on the crystal's structure and ground state.", "r²SCAN can choose the wrong magnetic order, or give one to a crystal that really has none."], "caution": "Some of these results are doubtful; see the notes after them.", "structure": {"cell": {"a": 5.689, "b": 5.7, "c": 9.83, "beta": 125.15}, "sites": [["Sr", "4e", 0.2563, 0.0308, 0.7503], ["In", "2a", 0, 0, 0], ["Ru", "2d", 0.5, 0, 0.5], ["O", "4e", 0.1938, 0.0133, 0.262], ["O", "4e", 0.2639, 0.7054, 0.0352], ["O", "4e", 0.3333, 0.2274, 0.0365]], "relaxed_in": "r²SCAN", "starting_structure": "a calculated one from the Alexandria database"}, "values": {"electron_mass_mₑ": 3.6, "electron_masses_by_direction_mₑ": {"at 11° from the normal to the ab plane": 2.5, "along b": 4.7, "at 11° from a": 4.8}, "electron_density_of_states_mass_mₑ": 4.7, "effective_density_of_conduction_states_at_300_K_per_cm3": 2.5e+20, "distance_to_the_next_conduction_band_of_its_spin_eV": 0.01, "hole_mass_mₑ": 2.9, "hole_masses_by_direction_mₑ": {"at 2° from the normal to the ab plane": 2.1, "along b": 3.4, "at 2° from a": 3.8}, "hole_density_of_states_mass_mₑ": 3.0, "effective_density_of_valence_states_at_300_K_per_cm3": 1.3e+20, "distance_to_the_next_valence_band_of_its_spin_eV": 0.12}, "ground_state": {"method": "r²SCAN", "program": "dft", "energy_above_hull_meV_per_atom": 0, "magnetic_order": "antiferromagnetic"}, "notes_on_the_results": {"notes": ["The gap of these bands, 1.35 eV, is well under HSE06's, 2.63, so their edges may be other states than the real ones, or have other shapes.", "The magnetic cell is twice as large as the crystal's primitive cell. That folds the bands, so the next band can be the same one, brought from another wavevector.", "The remaining notes are on the crystal's structure and ground state.", "Without a U, the gap in r²SCAN of a compound with moments on an open d shell can be several times too narrow.", "The ground state leaves out spin–orbit coupling, which is strong on Ru, and can change or remove the moments, and with them the order and any gap."]}, "run_times": {"this_property": ["r²SCAN single point with band energies, 7 runs (40 atoms, 96 k-points, spin-polarised): from 79 s (bands at 50 k-points) to 2.5 min (bands at 271 k-points) on 16 vCPUs (AMD EPYC), summing to 15 min.", "BoltzTraP2, band interpolation and Boltzmann transport (40 atoms, 24 bands, 579 irreducible k-points): 13 s on 4 vCPUs (AMD EPYC).", "Together these used 3.9 vCPU-hours."]}}